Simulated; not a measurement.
{"formula": "KSr(CO3)F", "space_group": "P-6m2", "property": "effective masses", "method": {"name": "r²SCAN without spin–orbit coupling or phonons, as the bare bands' conductivity masses, averaged over each edge's carriers at 300 K", "program": "The DFT code and BoltzTraP2 26.3.1", "known_error": "In our tests against HSE06 with spin–orbit coupling, r²SCAN's mean masses were 8% off for the electrons of 12 semiconductors and 13% off for the holes of nine, which were mostly too light."}, "notes": ["A carrier's mass is the harmonic mean over directions.", "The distance to the next band is the least at one k-point, among the states within 0.1 eV of the edge.", "Values are capped at 50 mₑ. A heavier mass is only rough, and the interpolation's noise can make it far too light.", "The remaining notes are on the crystal's structure and ground state.", "The gap in r²SCAN is typically 20 to 30% too narrow, by our tests."], "structure": {"cell": {"a": 5.247, "c": 4.71}, "sites": [["K", "1a", 0, 0, 0], ["Sr", "1d", "1/3", "2/3", 0.5], ["C", "1f", "2/3", "1/3", 0.5], ["O", "3k", 0.8086, 0.1914, 0.5], ["F", "1c", "1/3", "2/3", 0]], "relaxed_in": "r²SCAN", "starting_structure": "a measured one from the Crystallography Open Database"}, "values": {"electron_mass_mₑ": 0.62, "electron_masses_by_direction_mₑ": {"in the ab plane": 0.66, "along c": 0.56}, "electron_density_of_states_mass_mₑ": 0.62, "effective_density_of_conduction_states_at_300_K_per_cm3": 1.2e+19, "conduction_bottom_at": "Γ", "distance_to_the_next_conduction_band_eV": 1.74, "hole_mass_mₑ": 2.1, "hole_masses_by_direction_mₑ": {"in the ab plane": 1.4, "along c": "over 50"}, "hole_density_of_states_mass_mₑ": 5.2, "effective_density_of_valence_states_at_300_K_per_cm3": 3e+20, "valence_top_at": "A", "distance_to_the_next_valence_band_eV": 1.24}, "ground_state": {"method": "r²SCAN", "program": "dft", "energy_above_hull_meV_per_atom": 8, "magnetic_order": "none"}, "notes_on_the_results": {"notes": ["The valence band comes within 0.02 eV of its top at Γ too.", "Holes, whose edge lies at A: 1.42 mₑ in the ab plane and 12000 along c, with a harmonic mean of 2.13. Their band comes within 0.02 eV of that edge at Γ, where the gap counts as direct. Their density-of-states mass, with all bands and valleys, is 5.17 mₑ. At the edge's own wavevector, the next band lies 1.32 eV lower. Among the states within 0.1 eV of the edge, that vertical distance falls to about 1.24 eV."]}, "run_times": {"this_property": ["r²SCAN single point with band energies, 3 runs (7 atoms, 5×5×5 k-mesh): from 9 s (bands at 38 k-points) to 10 s (bands at 87 k-points) on 4 vCPUs (AMD EPYC), summing to 29 s.", "r²SCAN single point with band energies, 2 runs (7 atoms, 5×5×5 k-mesh, bands at 320 k-points): 7 s each on 16 vCPUs (AMD EPYC).", "BoltzTraP2, band interpolation and Boltzmann transport (7 atoms, 2 bands, 143 irreducible k-points): 5 s on 4 vCPUs (AMD EPYC).", "Together these used 6.0 vCPU-minutes."]}}